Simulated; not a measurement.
{"formula": "KAgAu2F8", "space_group": "I-4", "property": "band gap", "method": {"name": "HSE06, without phonons or spin–orbit coupling, but for the values that name the coupling", "program": "dft", "known_error": "In our one test on a compound with trivalent Cu, Ag or Au, the mixed-valent AgO, HSE06's gap was a few tenths of an eV narrower than the measured one, though it often overstates other metals' gaps between d levels."}, "notes": ["If this gap lies between the filled and the empty d levels of Ag and Au, excitations within that shell can absorb light far below it.", "The change that spin–orbit coupling makes to the gap is from HSE06 made self-consistent with it.", "Coordinates of k are in the reciprocal axes of the conventional cell."], "values": {"band_gap_eV": 3.05, "gap_type": "indirect", "valence_top_at": "zone-boundary point k = (0.5, 0, 0.5)", "conduction_bottom_at": "zone-boundary point k = (0.5, 0.5, 0.5)", "least_direct_gap_eV": 3.16, "least_direct_gap_at": "zone-boundary point k = (0.5, 0.5, 0)", "band_gap_with_spin_orbit_eV": 3.07, "least_direct_gap_with_spin_orbit_eV": 3.16}, "structure": {"cell": {"a": 5.945, "c": 10.243}, "sites": [["K", "2a", 0, 0, 0], ["Ag", "2c", 0, 0.5, 0.25], ["Au", "2b", 0, 0, 0.5], ["Au", "2d", 0, 0.5, 0.75], ["F", "8g", 0.0972, 0.3094, 0.4927], ["F", "8g", 0.1529, 0.7915, 0.756]], "relaxed_in": "r²SCAN", "starting_structure": "a calculated one from the Alexandria database"}, "ground_state": {"method": "r²SCAN", "program": "dft", "energy_above_hull_meV_per_atom": 47, "band_gap_eV": 1.76, "band_gap_with_spin_orbit_eV": 1.75, "magnetic_order": "none"}, "notes_on_the_results": {"notes": ["In hindsight, the test on AgO probably shows no error of HSE06's."]}, "run_times": {"this_property": ["HSE06 single point (12 atoms, 4×4×4 k-mesh): 28 s on 16 vCPUs (Intel Xeon).", "HSE06 single point with band energies (12 atoms, 3×3×3 k-mesh, bands at 4 k-points): 17 s on 16 vCPUs (Intel Xeon).", "HSE06+SOC single point with band energies (12 atoms, 3×3×3 k-mesh, bands at 4 k-points): 4.4 min on 16 vCPUs (Intel Xeon).", "Together these used 82 vCPU-minutes."]}}